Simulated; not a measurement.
{"formula": "K3Nb(O2)4", "space_group": "I-42m", "property": "Seebeck coefficient against doping and temperature", "of": {"carriers": "holes"}, "method": {"name": "Boltzmann equation at a constant relaxation time, on r²SCAN's bands with spin–orbit coupling", "program": "The DFT code and BoltzTraP2 26.3.1", "known_error": "In our only tests with gaps over 1 eV in r²SCAN, on three oxides and TiCoSb, whose gaps reach 2.2 eV, it fell short of all 14 measured coefficients, typically by a third."}, "notes": ["BoltzTraP2 interpolated the bands from 37 k-points that symmetry leaves distinct, and misses further points near the edges by about 1 meV.", "Each mass is that of one parabolic band with as many holes and the same conductivity or Seebeck coefficient.", "The values without an axis are for grains of all orientations side by side.", "While one sign of carrier conducts, the coefficient depends on how the relaxation time changes with energy, and not on its length. The second set of values has scattering in proportion to the density of states, which in doped crystals missed measurements by more, nearly always falling short, and sometimes had the wrong sign.", "Doping only moves the Fermi level in the static crystal's bands, which is crude at 10²¹ per cm³. Phonon drag and polarons are left out, and whether the crystal can be so doped or so heated isn't calculated.", "The remaining notes are on the crystal's structure and ground state.", "In a wide-gap oxide of Ti, V, Nb, Ta, Mo or W, the gap in r²SCAN is typically 0 to 15% below the measured edge of absorption, by our tests."], "caution": "Some of these results are doubtful; see the notes after them.", "structure": {"cell": {"a": 6.814, "c": 7.749}, "sites": [["K", "2a", 0, 0, 0], ["K", "4d", 0, 0.5, 0.25], ["Nb", "2b", 0, 0, 0.5], ["O", "8i", 0.1402, 0.1402, 0.309], ["O", "8i", 0.2127, 0.2127, 0.478]], "relaxed_in": "r²SCAN", "starting_structure": "a calculated one from the Materials Project"}, "values": {"net_doping_per_cm3": [1e+18, 1e+19, 1e+20, 1e+21], "seebeck_coefficient_microvolt_per_K": {"300 K": [736, 538, 341, 150], "600 K": [796, 598, 399, 201], "900 K": [827, 628, 430, 230]}, "seebeck_coefficient_with_scattering_by_density_of_states_microvolt_per_K": {"300 K": [683, 485, 289, 112], "600 K": [759, 560, 362, 166], "900 K": [797, 598, 400, 201]}, "seebeck_coefficient_by_axis_microvolt_per_K": {"a": {"300 K": [741, 542, 345, 154], "600 K": [796, 598, 399, 200], "900 K": [825, 626, 428, 228]}, "c": {"300 K": [706, 507, 310, 126], "600 K": [793, 594, 396, 204], "900 K": [842, 644, 446, 250]}}, "conductivity_over_relaxation_time_1e18_per_ohm_m_s": {"300 K": [0.0053, 0.052, 0.52, 4.7], "600 K": [0.0034, 0.034, 0.33, 3.0], "900 K": [0.0022, 0.022, 0.22, 2.0]}, "conductivity_over_relaxation_time_by_axis_1e18_per_ohm_m_s": {"a": {"300 K": [0.0069, 0.069, 0.68, 6.3], "600 K": [0.0045, 0.045, 0.44, 4.1], "900 K": [0.0029, 0.029, 0.29, 2.7]}, "c": {"300 K": [0.002, 0.02, 0.2, 1.5], "600 K": [0.0011, 0.011, 0.11, 0.98], "900 K": [0.00076, 0.0076, 0.075, 0.7]}}, "fermi_level_below_the_valence_band_top_eV": {"300 K": [-0.16, -0.1, -0.04, 0.03], "600 K": [-0.38, -0.27, -0.15, -0.02], "900 K": [-0.63, -0.45, -0.27, -0.09]}, "conductivity_mass_in_electron_masses": {"300 K": [5.4, 5.4, 5.4, 6.0], "600 K": [8.4, 8.4, 8.5, 9.3], "900 K": [13, 13, 13, 14]}, "seebeck_mass_in_electron_masses": {"300 K": [6.5, 6.5, 6.5, 6.1], "600 K": [5.2, 5.2, 5.2, 4.8], "900 K": [4.4, 4.4, 4.4, 4.1]}, "highest_power_factor_over_relaxation_time_1e10_W_per_m_K2_s": {"300 K": 11, "600 K": 12, "900 K": 11}, "doping_at_that_power_factor_per_cm3": {"300 K": 7e+20, "600 K": 1e+21, "900 K": 1e+21}, "seebeck_coefficient_at_that_power_factor_microvolt_per_K": {"300 K": 175, "600 K": 201, "900 K": 230}, "gap_of_these_bands_eV": 3.3}, "ground_state": {"method": "r²SCAN", "program": "dft", "energy_above_hull_meV_per_atom": 95, "magnetic_order": "none"}, "notes_on_the_results": {"notes": ["The holes are so heavy that they may hop rather than move in bands, which the calculation assumes.", "The bands have a gap of 3.30 eV, against a gap of 3.30 eV without spin–orbit coupling.", "Within 0.3 eV of their top, the valence bands have maxima at the zone-boundary point k = (0.5, 0.5, 0) (2 valleys), at a point near k = (0.69, 0, 0) (4 valleys, 0.16 eV lower) and at Γ (one valley, 0.28 eV lower). Here k is in the reciprocal axes of the conventional cell. Valleys with a barrier of under 15 meV between them count as one.", "The highest power factor is sought among the dopings of 10¹⁷ to 10²¹ per cm³ that give the coefficient the carriers' own sign, and leave the Fermi level within 0.5 eV of the gap. At 600 and 900 K it is still rising at one of those limits."]}, "run_times": {"this_property": ["r²SCAN+SOC single point with band energies, 2 runs (12 atoms, 75 k-points): 7 s (bands at 30 k-points) and 10 s (bands at 47 k-points) on 16 vCPUs (AMD EPYC).", "BoltzTraP2, band interpolation and Boltzmann transport (12 atoms, 14 bands, 37 irreducible k-points): 7 s on 4 vCPUs (Intel Xeon).", "BoltzTraP2, band interpolation and search for valleys (12 atoms, 14 bands, 37 irreducible k-points): 3 s on 4 vCPUs (Intel Xeon).", "Together these used 5.2 vCPU-minutes."]}}